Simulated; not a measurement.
{"material": "amorphous Si₅₀P₃₀K₂₀ oxide", "nominal_atomic_percent": {"K": 7.02, "O": 64.91, "P": 10.53, "Si": 17.54}, "how_its_cells_were_made": "The learned potential PET-MAD-S 1.6 cooled 6 melts of about 103 atoms (starting temperature 3800 to 4500 K) at 83 to 98 K/ps, with its pressure corrected to DFT's, to 45% of their starting temperature, and then to 300 K in a few ps. VASP, in r²SCAN+rVV10 without spin, then relaxed each glass's atoms and volume at 0 K. Springs kept the hot anions from pairing. So fast a quench leaves more disorder than a real glass has, and the composition may really crystallise or unmix.", "cell": "Number 2 of 6. One cell's values scatter about the glass's.", "atoms_in_the_cell": {"K": 7, "O": 67, "P": 11, "Si": 18}, "structure": {"method": "A learned potential's quench, last relaxed in r²SCAN+rVV10 by our DFT code.", "cubic_cell_side_angstrom": 11.576, "positions_angstrom": {"K": [[5.65, 2.42, 0.23], [10.92, 5.04, 6.3], [6.4, 3.59, 5.57], [7.36, 10.0, 0.28], [1.07, 10.19, 7.42], [9.46, 1.03, 7.73], [1.41, 2.36, 9.89]], "O": [[5.15, 7.59, 0.39], [6.65, 9.59, 3.97], [5.84, 0.65, 4.58], [3.09, 9.78, 2.54], [10.14, 3.0, 11.07], [9.95, 9.52, 8.61], [0.5, 6.88, 10.94], [7.57, 11.57, 2.44], [9.7, 0.47, 3.75], [8.78, 5.43, 2.39], [10.98, 5.52, 3.62], [4.15, 2.07, 9.76], [11.02, 11.56, 9.59], [3.22, 3.68, 8.12], [0.44, 9.35, 10.04], [4.08, 4.67, 5.92], [8.04, 2.35, 3.41], [9.81, 9.84, 11.17], [3.89, 6.7, 2.19], [10.51, 10.7, 5.76], [7.47, 9.3, 9.25], [4.41, 8.78, 9.73], [4.16, 8.82, 4.73], [2.56, 8.45, 11.49], [5.54, 4.0, 8.95], [1.74, 10.06, 4.74], [8.09, 11.18, 5.46], [3.81, 8.59, 7.24], [4.33, 4.35, 1.6], [2.07, 7.58, 3.82], [8.39, 8.38, 7.06], [2.46, 0.19, 0.84], [8.03, 7.48, 4.8], [4.53, 10.16, 0.39], [4.38, 6.37, 8.63], [6.07, 7.63, 6.3], [6.37, 5.81, 1.69], [9.35, 1.35, 1.45], [1.17, 4.5, 0.01], [8.3, 2.46, 9.45], [0.84, 0.99, 5.46], [2.12, 7.74, 9.0], [1.95, 1.07, 7.67], [7.81, 3.8, 0.03], [3.25, 0.54, 4.52], [10.75, 5.74, 1.03], [4.59, 0.42, 2.29], [6.77, 6.17, 9.6], [7.88, 5.88, 6.71], [11.54, 2.6, 7.16], [9.14, 4.85, 9.78], [4.69, 5.36, 11.07], [4.46, 2.74, 3.64], [5.74, 10.23, 6.28], [10.49, 3.56, 2.14], [1.4, 6.47, 1.63], [9.26, 9.58, 3.86], [1.06, 0.4, 2.99], [0.3, 1.69, 0.83], [2.51, 4.82, 3.42], [9.1, 7.3, 9.19], [2.18, 2.99, 5.97], [7.91, 7.93, 2.25], [2.41, 2.53, 2.12], [5.15, 2.12, 7.35], [1.79, 5.33, 6.91], [8.35, 6.72, 0.05]], "P": [[8.71, 3.45, 10.47], [4.54, 2.79, 8.52], [7.57, 7.24, 6.27], [10.66, 10.19, 10.02], [10.29, 5.07, 2.41], [8.49, 1.11, 2.76], [9.47, 10.87, 4.75], [8.63, 8.67, 8.63], [2.86, 4.33, 6.68], [0.66, 5.79, 0.47], [1.22, 1.93, 6.7]], "Si": [[4.86, 5.95, 1.06], [7.93, 8.66, 3.66], [4.94, 8.83, 6.13], [4.19, 8.68, 11.33], [2.76, 9.04, 3.95], [2.49, 6.34, 2.86], [5.32, 5.46, 9.6], [4.53, 1.13, 3.76], [1.7, 0.1, 4.44], [1.56, 1.24, 1.71], [3.66, 10.9, 1.53], [8.28, 6.19, 10.1], [6.53, 10.86, 5.01], [3.44, 3.66, 2.72], [10.45, 2.42, 0.96], [1.42, 8.12, 10.4], [7.81, 6.44, 1.54], [3.71, 7.81, 8.65]]}}, "density": {"method": "The volume that VASP's r²SCAN+rVV10 gave after the learned potential's quench.", "known_error": "It was 4% from the measured density (root mean square) in 45 oxide glasses and dense films.", "g_per_cm3": 2.35}, "thermal_conductivity": {"method": "Calculated by the harmonic theory of Allen and Feldman, in r²SCAN+rVV10 without spin, by our plane-wave PAW DFT code. That relaxed the cell's atoms again at its volume, to 0.003 eV/Å, and found its force constants by perturbation theory, at 500 eV and Γ. They were interpolated to 4×4×4 wavevectors, with the long-ranged forces of the Born charges. A mode's diffusivity sums its couplings to the others by the heat flux, and we gave that sum's delta function a Gaussian's standard deviation of 1.4 meV, which is four spacings of the lower half of the modes. The modes have Bose–Einstein statistics, and the structure is frozen at every temperature. Anharmonicity, the long free paths of sound waves, any electrons' heat and a film's interfaces are left out.", "known_error": "It usually reads low, and it failed its check on films. For about 55 bulk oxide glasses at room temperature, it gave a median 0.8 of the measured value, and 0.65 to 1.1 for eight in ten. About a quarter of those were measured as diffusivities, which we multiplied by our own heat capacities. For 19 oxide and nitride films the median was 0.8 too, but that range was 0.5 to 1.6, and it predicted the changes between one laboratory's films no better than assuming none. In–Zn and In–Ga–Zn oxides read 0.45 to 0.75, and no oxide of Hf or Zr could be checked. Other temperatures are nearly unchecked, and the cold values can be much lower still, as Si₃N₄'s was at 100 K.", "at_300_k_w_per_m_k": 0.583, "along_x_y_and_z_at_300_k_w_per_m_k": [0.53, 0.674, 0.545], "by_temperature_w_per_m_k": {"100 K": 0.314, "150 K": 0.415, "200 K": 0.488, "250 K": 0.541, "300 K": 0.583, "400 K": 0.641, "500 K": 0.678, "600 K": 0.703}}, "dielectric_response": {"method": "Perturbation theory in r²SCAN+rVV10 by our DFT code, on a shifted 2×2×2 mesh, with the ions' part from the harmonic modes at Γ. One soft mode can dominate that part in a cell.", "known_error": "These weren't themselves checked against measurements. In 356 oxide cells both constants were a median 2% above those of a method in VASP, whose static constant erred by about 25% against measured oxides. That one was 1.6 to 1.8 times too high for five of nine films with much La or Zr, and only 0.4 to 0.6 of the four highest measured constants, those of Nb₂O₅, SrTa₂O₆, LaLuO₃ and a bismuth borate.", "electronic_dielectric_constant": 2.19, "static_dielectric_constant": 5.08, "mean_born_charges_e": {"K": 1.2, "O": -1.53, "P": 3.23, "Si": 3.24}}, "run_times": ["r²SCAN+rVV10 relaxation, perturbation theory with a field and Allen–Feldman sums in our DFT code (103 atoms): 508 s on 16 vCPUs (AMD EPYC)."]}